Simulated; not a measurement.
{"material": "amorphous TiO₂", "defect": "Tl in place of Ti", "method": "These results are calculated by density functional theory, in the hybrid HSE06 unless a key names another functional. The film is modelled by 6 periodic cells, with no surface, which were chosen from 8 for a low energy and a wide gap. First the learned potential PET-MAD-S 1.6 quenched them from the melt at about 50 K/ps, with springs to keep hot anions from pairing. r²SCAN then aged each by keeping whichever of over 100 local disturbances lowered it, and r²SCAN+rVV10 relaxed it to zero stress. Plain r²SCAN then relaxed its atoms once more. Each site is a random Ti atom of a cell. The film only relaxes about the defect, and isn't melted or annealed with it, so an impurity that was there during growth may be bonded otherwise. Our plane-wave PAW DFT code relaxed each charge at fixed volume and spin, first in r²SCAN (500 eV) from distorted starts and from the neighbouring charges' structures, and then in HSE06 (450 eV) from the best of those, at Γ. Spin–orbit coupling and zero-point motion are left out. Charged cells have Kumagai and Oba's correction, and vertical levels that of Gake et al., both in our own code, with the film's dielectric constants from perturbation theory in r²SCAN, at Γ in one to three of its cells.", "known_error": "In our tests, mostly on vacancies, H and main-group guests in oxides and nitrides, a site's thermodynamic level in HSE06 moved by 0.05 eV in VASP at the same structures (root mean square), by 0.2 in a cell four times as large, and by 0.2 with 60% more starts, which moved a mean of six sites by 0.1. Most hardly moved, and a few by 1 eV or more. Those starts moved HSE06's vertical levels by 0.4 eV, and formation energies in both HSE06 and r²SCAN by 0.2, apart from two sites in Si₃N₄. Where we compared them, HSE06's gaps of such cells lay from about 1.5 eV under measured ones (SiO₂ and AlN) to about 1 over (Nb₂O₅), so whether a level near an edge is in a real film's gap isn't settled.", "check_against_measurements": "In HSE06, eleven vertical levels in amorphous oxides were 0.9 eV from measured absorption, photoemission and detrapping energies (root mean square), which misses our bar of 0.6, though an absorption also has the attraction that these leave out. The error in a change was 1.2 eV, against 2.1 for predicting none. HSE06's thermodynamic levels in two silicate glasses failed against redox potentials in melts: under 80% of pairs were in order, and changes were worse than predicting none. A melt compensates each charge and these cells don't, and the errors follow the defect's charge, by about 1 eV for each unit.", "definitions": "A level is the Fermi level at which two relaxed charges are equal in energy, whatever barrier lies between them. A vertical level keeps the atoms of its first charge, and has no attraction between electron and hole. Each method's edges are its own highest filled and lowest empty levels of the same cell with nothing added. They can be tail states, and they and the film's own traps can lie on the miscoordinated atoms that a fast quench leaves. U is the level at which a charge gains an electron less that at which it loses one. It is given only at sites where every carrier is on or beside the defect, and the spin on the Tl changes in both steps with no bond between anions made or broken, so its mean needn't be the difference of the mean levels. A carrier counts as spread if under about half of it lies in a sphere of 15 atoms' volume. So small a cell can't hold a shallow, hydrogen-like state. A state with no unpaired electron is spin-restricted. Each method has its own state of each charge, which is the lowest that it found, except that one with a spread carrier has to be 0.7 eV lower to count, and one with a carrier trapped elsewhere 0.5 eV. Charges that weren't tried can be lower, as the film itself can trap further carriers. A bond is any contact within 0.45 Å of the covalent radii's sum that no third atom bridges at over 80°. Formation energies have the Fermi level at the method's own valence edge, and exchange atoms with hcp Tl and ω-Ti. They leave out what the glass itself gained, where undoing the defect shows a gain. If the Tl held all the change, its formal valence would be the charge plus 4. An atom's spin or share is that in its Voronoi cell.", "charges_tried": ["0", "−1", "−2", "−3"], "site": "5 of 6", "place_angstrom": [4.5, 9.42, 2.48], "bonds_of_the_Ti_that_was_there_in_r2scan": "O at 1.84, O at 1.88, O at 1.90, O at 1.93, O at 2.04 Å", "the_host_cells_atoms_by_number_of_bonds_in_r2scan": {"O": {"2": 16, "3": 49, "4": 7}, "Ti": {"5": 12, "6": 21, "7": 3}}, "structure_before_relaxing_made_from_the_r2scan_host": {"lattice_angstrom": [[10.598, 0.088, -0.123], [0.089, 10.547, -0.091], [-0.128, -0.089, 11.126]], "positions_angstrom": {"O1": [3.13, 9.48, 5.54], "O2": [3.75, 8.34, 9.42], "O3": [0.63, 1.91, 8.08], "O4": [7.34, 2.26, 3.4], "O5": [7.53, 2.37, 9.15], "O6": [6.27, 10.16, 5.37], "O7": [8.81, 9.53, 0.02], "O8": [8.12, 7.13, 4.63], "O9": [8.92, 0.26, 5.01], "O10": [9.63, 1.46, 10.42], "O11": [5.44, 4.07, 9.72], "O12": [1.95, 5.38, 2.14], "O13": [6.67, 7.08, 6.96], "O14": [5.39, 8.2, 3.67], "O15": [3.64, 4.04, 0.66], "O16": [0.79, 0.66, 3.8], "O17": [9.02, 5.43, 6.49], "O18": [6.1, 1.52, 6.97], "O19": [10.34, 7.64, 5.94], "O20": [7.91, 5.31, 10.35], "O21": [2.17, 3.1, 3.22], "O22": [5.11, 6.12, 11.08], "O23": [2.23, 6.89, 5.01], "O24": [5.13, 3.42, 3.04], "O25": [3.52, 4.98, 4.67], "O26": [7.21, 5.79, 2.03], "O27": [8.35, 9.03, 6.47], "O28": [0.64, 10.0, 6.58], "O29": [6.01, 10.56, 2.42], "O30": [3.5, 0.93, 7.66], "O31": [9.66, 4.08, 8.82], "O32": [0.9, 4.98, 6.38], "O33": [2.56, 6.31, 10.87], "O34": [4.18, 6.16, 2.51], "O35": [1.37, 2.35, 0.89], "O36": [4.38, 1.67, 1.07], "O37": [5.25, 1.43, 9.38], "O38": [9.12, 7.21, 8.45], "O39": [0.69, 5.95, 9.11], "O40": [3.6, 5.98, 8.48], "O41": [7.16, 1.04, 0.64], "O42": [3.0, 0.09, 2.86], "O43": [9.89, 7.13, 0.0], "O44": [0.43, 8.78, 4.14], "O45": [6.05, 5.76, 4.3], "O46": [0.76, 10.27, 1.14], "O47": [2.78, 3.23, 9.5], "O48": [1.81, 7.35, 7.38], "O49": [5.58, 9.85, 10.35], "O50": [8.08, 4.43, 4.51], "O51": [7.53, 10.13, 8.44], "O52": [6.28, 7.63, 9.26], "O53": [3.29, 3.84, 7.0], "O54": [4.33, 6.8, 6.23], "O55": [10.52, 4.6, 0.42], "O56": [8.95, 1.49, 7.19], "O57": [2.75, 0.55, 10.2], "O58": [6.61, 8.27, 1.22], "O59": [4.0, 8.55, 0.94], "O60": [9.91, 2.73, 2.27], "O61": [2.97, 8.24, 3.13], "O62": [1.12, 8.0, 1.58], "O63": [0.93, 8.61, 9.83], "O64": [8.27, 8.79, 3.0], "O65": [1.73, 1.91, 5.9], "O66": [6.5, 4.29, 7.0], "O67": [9.08, 0.44, 2.24], "O68": [4.9, 9.3, 7.54], "O69": [9.97, 2.68, 5.0], "O70": [6.81, 3.5, 1.24], "O71": [4.1, 1.34, 4.84], "O72": [-0.13, 4.94, 3.57], "Ti73": [7.53, 0.26, 6.55], "Ti74": [-0.62, 4.42, 5.19], "Ti75": [2.81, 5.58, 6.51], "Ti76": [0.62, 4.04, 2.14], "Ti77": [2.39, 1.54, 4.17], "Ti78": [2.83, 2.16, 11.14], "Ti79": [10.36, 1.41, 0.96], "Ti80": [6.63, 4.93, 0.08], "Ti81": [4.56, 0.14, 6.1], "Ti82": [7.0, 7.32, 3.13], "Ti83": [5.91, 1.85, 1.92], "Ti84": [4.88, 7.5, 7.9], "Ti85": [9.0, 1.65, 3.63], "Ti86": [9.2, 8.66, 4.8], "Ti87": [9.77, 5.48, 10.18], "Ti88": [9.52, 2.36, 8.8], "Ti89": [4.16, 10.36, 9.14], "Ti90": [2.43, 2.4, 7.66], "Ti91": [1.58, 8.54, 5.8], "Ti92": [3.72, 4.79, 10.17], "Ti93": [6.8, 0.66, 9.95], "Ti94": [6.84, 4.29, 3.14], "Ti95": [7.78, 9.87, 1.47], "Ti96": [1.46, 9.57, 2.8], "Ti97": [2.67, 6.98, 1.54], "Ti98": [10.57, 8.75, 0.02], "Ti99": [10.46, 6.39, 7.28], "Ti100": [7.19, 5.58, 5.88], "Ti101": [0.01, 1.09, 6.36], "Ti102": [2.07, 7.3, 9.3], "Ti103": [7.72, 8.19, 8.07], "Ti104": [3.97, 6.92, 4.31], "Ti105": [6.11, 2.94, 8.19], "Ti106": [3.55, 4.41, 2.94], "Ti107": [5.35, 7.99, 10.91], "Tl108": [4.5, 9.42, 2.48]}}, "gap_in_hse06_ev": 4.22, "gap_in_r2scan_ev": 2.98, "levels": [{"charges": "0/−1", "above_valence_edge_in_hse06_ev": 1.24, "below_conduction_edge_in_hse06_ev": 2.98, "above_valence_edge_in_r2scan_ev": 0.43, "notes_on_hse06": ["Here a carrier lies mainly on the film's atoms beyond the defect's first neighbours at charge 0, in a trap that the film has anyway or that the defect made."]}, {"charges": "−1/−2", "above_valence_edge_in_hse06_ev": 3.33, "below_conduction_edge_in_hse06_ev": 0.89, "above_valence_edge_in_r2scan_ev": 2.59}, {"charges": "−2/−3", "above_valence_edge_in_hse06_ev": 2.79, "below_conduction_edge_in_hse06_ev": 1.43, "above_valence_edge_in_r2scan_ev": 2.08}, {"charges": "−1/−3", "above_valence_edge_in_hse06_ev": 3.06, "below_conduction_edge_in_hse06_ev": 1.16, "above_valence_edge_in_r2scan_ev": 2.33}], "vertical_levels": [{"from_charge": "−2", "to_charge": "−1", "above_valence_edge_in_hse06_ev": 2.26, "below_conduction_edge_in_hse06_ev": 1.95}, {"from_charge": "−2", "to_charge": "−3", "above_valence_edge_in_hse06_ev": 3.83, "below_conduction_edge_in_hse06_ev": 0.39}, {"from_charge": "−3", "to_charge": "−2", "above_valence_edge_in_hse06_ev": 1.71, "below_conduction_edge_in_hse06_ev": 2.51}], "u_by_charge_in_hse06_ev": {"−2": -0.54}, "states_in_hse06": [{"charge": "0", "unpaired_electrons": 1, "carriers": "some trapped elsewhere in the film", "lowest_of_the_charges_tried_at_fermi_levels": "below 1.24 eV", "formation_energy_in_r2scan_ev": 8.84, "bonds_of_the_added_Tl": "O at 2.07, O at 2.10, O at 2.23, O at 2.25, O at 2.32 Å", "atoms_with_most_spin": [{"atom": "O6", "spin": 0.9, "from_the_added_atom_angstrom": 3.3, "bonds": "Ti at 1.99, Ti at 2.06 Å"}], "other_minima": [{"uncorrected_energy_over_this_in_hse06_ev": 0.6, "unpaired_electrons": 1}, {"uncorrected_energy_over_this_in_hse06_ev": 0.84, "unpaired_electrons": 1, "carriers": "on or beside the defect"}], "unpaired_electrons_tried_in_either_method": [1], "starts": {"HSE06": 3, "r²SCAN": 10}, "largest_force_ev_per_angstrom": 0.02, "relaxed_positions_of_atoms_that_moved_over_0.15_angstrom": {"O1": [3.08, 9.29, 5.53], "O2": [3.65, 8.4, 9.22], "O4": [7.46, 2.38, 3.34], "O6": [6.19, 10.28, 5.29], "O14": [5.43, 8.13, 3.81], "O16": [0.66, 0.67, 4.11], "O18": [6.33, 1.62, 6.89], "O27": [8.08, 9.04, 6.35], "O29": [6.35, 10.75, 2.51], "O38": [9.06, 7.33, 8.39], "O42": [2.64, 0.18, 2.82], "O56": [9.09, 1.39, 7.21], "O59": [3.95, 8.41, 0.8], "O60": [10.07, 2.67, 2.32], "O68": [5.04, 9.28, 7.45], "O71": [4.01, 1.12, 4.79], "Ti73": [7.62, 0.36, 6.63], "Ti81": [4.26, -0.09, 6.11], "Ti83": [6.04, 1.93, 1.86], "Ti91": [1.39, 8.39, 5.81], "Ti96": [1.35, 9.45, 2.81], "Ti101": [0.11, 1.04, 6.24], "Tl108": [4.56, 9.73, 2.53]}}, {"charge": "−1", "unpaired_electrons": 0, "lowest_of_the_charges_tried_at_fermi_levels": "above 1.24 eV and below 3.06 eV", "formation_energy_in_r2scan_ev": 9.27, "correction_included_in_hse06_ev": -0.06, "bonds_of_the_added_Tl": "O at 2.07, O at 2.09, O at 2.20, O at 2.29, O at 2.31 Å", "unpaired_electrons_tried_in_either_method": [0], "starts": {"HSE06": 2, "r²SCAN": 8}, "largest_force_ev_per_angstrom": 0.04, "relaxed_positions_of_atoms_that_moved_over_0.15_angstrom": {"O4": [7.47, 2.4, 3.34], "O14": [5.46, 8.1, 3.78], "O16": [0.62, 0.69, 4.05], "O29": [6.37, 10.75, 2.52], "O42": [2.65, 0.19, 2.83], "O59": [3.97, 8.41, 0.85], "O71": [4.0, 1.19, 4.77], "Ti83": [6.05, 1.92, 1.86], "Tl108": [4.57, 9.74, 2.62]}}, {"charge": "−2", "unpaired_electrons": 1, "carriers": "on or beside the defect", "formation_energy_in_r2scan_ev": 11.86, "correction_included_in_hse06_ev": -0.1, "bonds_of_the_added_Tl": "O at 2.24, O at 2.28, O at 2.37, O at 2.45, O at 2.51 Å", "atoms_with_most_spin": [{"atom": "Tl108", "spin": 0.4}, {"atom": "O29", "spin": 0.11, "from_the_added_atom_angstrom": 2.2, "bonds": "Ti at 1.84, Ti at 1.97, Tl at 2.24 Å"}], "unpaired_electrons_tried_in_either_method": [1], "starts": {"HSE06": 1, "r²SCAN": 13}, "largest_force_ev_per_angstrom": 0.029, "relaxed_positions_of_atoms_that_moved_over_0.15_angstrom": {"O1": [3.12, 9.26, 5.46], "O4": [7.6, 2.52, 3.3], "O6": [6.13, 10.23, 5.47], "O9": [8.69, 0.26, 4.95], "O12": [2.07, 5.27, 2.09], "O14": [5.41, 8.1, 3.82], "O15": [3.8, 3.97, 0.65], "O16": [0.42, 0.88, 4.39], "O18": [6.38, 1.76, 6.91], "O29": [6.54, 10.86, 2.6], "O33": [2.54, 6.17, 10.8], "O35": [1.56, 2.2, 0.84], "O36": [4.5, 1.55, 1.18], "O38": [9.11, 7.39, 8.41], "O42": [2.32, 0.17, 2.92], "O46": [0.69, 10.08, 1.08], "O50": [8.09, 4.6, 4.55], "O56": [9.08, 1.31, 7.26], "O59": [3.9, 8.35, 0.78], "O60": [10.2, 2.61, 2.34], "O61": [2.85, 8.1, 3.06], "O62": [1.12, 7.8, 1.42], "O65": [1.75, 2.04, 6.0], "O69": [9.77, 2.81, 5.21], "O71": [3.88, 1.16, 4.77], "Ti77": [2.17, 1.54, 4.21], "Ti78": [3.02, 2.11, 11.18], "Ti79": [10.54, 1.33, 0.96], "Ti81": [4.33, -0.07, 6.05], "Ti83": [6.14, 1.93, 1.89], "Ti85": [9.16, 1.64, 3.67], "Ti87": [9.82, 5.35, 10.24], "Ti96": [1.37, 9.21, 2.69], "Ti97": [2.8, 6.94, 1.48], "Ti98": [10.51, 8.65, -0.08], "Tl108": [4.52, 9.9, 2.57]}}, {"charge": "−3", "unpaired_electrons": 0, "carriers": "on or beside the defect", "lowest_of_the_charges_tried_at_fermi_levels": "above 3.06 eV", "formation_energy_in_r2scan_ev": 13.94, "correction_included_in_hse06_ev": -0.07, "bonds_of_the_added_Tl": "O at 2.46 Å", "other_minima": [{"uncorrected_energy_over_this_in_hse06_ev": 0.95, "unpaired_electrons": 2, "carriers": "some trapped elsewhere in the film"}], "unpaired_electrons_tried_in_either_method": [0, 2], "starts": {"HSE06": 3, "r²SCAN": 16}, "largest_force_ev_per_angstrom": 0.02, "relaxed_positions_of_atoms_that_moved_over_0.15_angstrom": {"O1": [3.2, 9.03, 5.36], "O2": [3.6, 8.38, 9.25], "O3": [0.81, 1.83, 8.26], "O4": [7.75, 2.56, 3.25], "O5": [7.68, 2.27, 9.24], "O6": [6.08, 10.33, 5.49], "O9": [8.6, 0.2, 4.92], "O10": [9.89, 1.44, 10.61], "O12": [2.1, 5.25, 2.09], "O14": [5.43, 8.11, 3.89], "O15": [3.86, 4.04, 0.66], "O16": [0.36, 0.82, 4.61], "O18": [6.6, 1.86, 6.88], "O20": [7.98, 5.22, 10.23], "O23": [2.1, 6.8, 4.97], "O24": [5.3, 3.44, 3.03], "O28": [0.94, 9.95, 6.65], "O29": [6.75, 10.91, 2.61], "O30": [3.52, 0.84, 7.5], "O31": [9.77, 3.86, 8.93], "O33": [2.51, 6.13, 10.78], "O35": [1.7, 2.28, 0.84], "O36": [4.7, 1.66, 1.04], "O37": [5.31, 1.47, 9.16], "O38": [9.12, 7.42, 8.41], "O41": [7.33, 1.0, 0.5], "O42": [1.89, 0.33, 2.82], "O43": [9.8, 6.94, -0.06], "O46": [0.76, 9.95, 0.88], "O47": [2.96, 3.24, 9.52], "O50": [8.11, 4.59, 4.58], "O55": [10.49, 4.45, 0.58], "O56": [9.18, 1.15, 7.37], "O57": [2.86, 0.6, 10.12], "O58": [6.57, 8.42, 1.28], "O59": [3.84, 8.25, 0.68], "O60": [10.42, 2.48, 2.47], "O61": [2.76, 8.16, 3.01], "O62": [1.03, 7.71, 1.4], "O63": [0.89, 8.47, 9.69], "O65": [1.71, 2.15, 6.04], "O66": [6.49, 4.43, 7.08], "O67": [9.37, 0.35, 2.26], "O69": [9.7, 2.75, 5.33], "O70": [7.01, 3.57, 1.16], "O71": [3.68, 1.07, 4.76], "Ti74": [-0.68, 4.4, 5.34], "Ti76": [0.71, 4.06, 2.3], "Ti77": [2.06, 1.57, 4.22], "Ti78": [3.14, 2.18, 11.15], "Ti79": [10.82, 1.24, 1.05], "Ti81": [4.27, -0.19, 6.0], "Ti83": [6.3, 1.93, 1.84], "Ti85": [9.22, 1.56, 3.71], "Ti87": [9.84, 5.25, 10.27], "Ti88": [9.67, 2.15, 8.94], "Ti91": [1.42, 8.38, 5.79], "Ti95": [7.94, 9.91, 1.53], "Ti96": [1.27, 9.17, 2.62], "Ti98": [10.46, 8.57, -0.16], "Ti101": [0.17, 1.05, 6.48], "Ti104": [3.89, 7.06, 4.32], "Ti105": [6.33, 3.0, 8.23], "Tl108": [4.44, 10.07, 2.47]}}]}